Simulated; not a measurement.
{"stack_from_the_bottom_up": "Cu(111) | 4 atomic planes of Nb(110) | Cu(111)", "subject": "The electrical resistance and the adhesion of a thin crystalline layer between two conductors, as at the floor of a via in a chip's wiring.", "series": ["Conductors on both sides of 4 atomic planes of Nb(110) (what changes is the conductor, and with it the match of the lattices)", "Liners between two crystals of Cu(111) (what changes is the liner, which is one sheet, a film of about 1 nm, or a few such films)"], "method": {"structure": "Plane-wave PAW r²SCAN in our DFT code, at 0 K, with a smooth cutoff centred on 450 eV and no spin–orbit coupling. The slab has 180 atoms and 77 Å², with vacuum beyond it and a dipole correction. Its crystals share one plane lattice, at which each bulk was relaxed along the normal. Each lead's outer planes keep that bulk's spacing, and the upper ones move as one block. The rest was relaxed with 10 k-points in the plane and 0.2 eV of Gaussian smearing, without spin.", "search": "The learned potentials PET-MAD-XS and PET-MAD proposed forms, in 360 relaxations and short anneals. Those varied each crystal's translation and twin, and the number of each lead's atoms at its face (by whole formula units), which come from or go to its bulk. 2 of 2 independent searches ended within 0.01 J/m² of PET-MAD's lowest. r²SCAN relaxed 6 forms, and the lowest that kept both leads' crystals whole is given. The faces, their terminations and orientation, and the repeat were chosen, and not searched. The interfaces were kept sharp, so mixing and reaction weren't tried.", "resistance": "Landauer transmission at zero bias between two semi-infinite perfect crystals, from plane-wave PAW DFT in our DFT code, in r²SCAN, PBEsol and LAK (the meta-GGA of Lebeda, Aschebrock and Kümmel), all on one structure. The junction's potential comes from a slab of 320 atoms, with about 15 Å or more of each crystal, k-points that span 38 Å or more, a Gaussian smearing of 0.1 eV and no search for lower electronic states. Each crystal's potential comes from a bulk run of its own. The plane waves fade out smoothly around 450 eV in r²SCAN, 360 eV in PBEsol and 570 eV in LAK. The conductance per area, G, is averaged over the electrons' energies at 300 K, with the atoms at rest, and is summed over 74 inequivalent k-points in r²SCAN, on a fixed mesh of 12×12. With G₁ and G₂ the perfect crystals' ballistic conductances, the specific resistance is 1/G − (1/G₁ + 1/G₂)/2, a formula that takes the arriving electrons' directions to be randomised. 1 fΩ m² is 10⁻¹⁵ Ω m².", "adhesion": "The work of adhesion parts two materials. A bare lead is left with a perfect, pure face, for which any atoms come from or go to its bulk, and a film stays on its other side. The stack has the same layers from both ends, so only its upper side was parted. Each half keeps the stack's plane lattice, and was shaken and relaxed by r²SCAN, with no search for reconstructions. The energies are single points with 22 k-points and 0.15 eV of smearing, extrapolated to none, each with a search for lower electronic states, which tries other magnetic orders in r²SCAN only. PBEsol and RPBE use r²SCAN's structures, scaled evenly to their own mean volume of the two leads."}, "checks_and_errors": {"resistance": "This method missed its lab check. On sharp joins of 27 pairs of elemental metals, the main method differed from the resistances measured in cold, mostly sputtered multilayers by a factor of 1.8 on average, with 16 too high, and several off by over threefold. A magnet counted by a quarter of the sum of its two spins' resistances. Without the 4 pairs that mix most in those samples the mean factor was 1.6. Where two pairs' measurements differ by over 75%, it ordered them rightly 83% of the time. Through a layer of h-BN it was many orders of magnitude under the one measurement, whose transferred sheet may not have been in clean contact. We found no usable measurement for a conducting liner, a residue or a compound's join. As a second code, SIESTA with TBtrans repeated 88 of our smaller junctions in PBEsol, on the same structures and by the same formula. Of those, 53 had a liner or residue, and 81 were drawn at random. It gave no result on 2 more. It hadn't finished 2 more. Our DFT code's whole resistance differed from SIESTA's by a median 1.9%, and by at most 17%.", "adhesion": "Works of adhesion missed our lab check, on 12 similar pairs, nearly all with Cu. Clean cells at 0 K differed from the measurements, most of which were made hot, by 99% of their size on average (10 too high).", "our_tests_of_these_stacks": "In 12 stacks, longer leads with refined k-points moved the resistance by under 4%, but by 9% through graphene. In eight, denser k-points moved the work by under 1%. Relaxing 4 Å more of each lead moved the work by up to 3%, and the resistance by up to 4% in six joins and by 5, 9 and 21% through three crystalline films. In 11 such stacks drawn at random, a search of twice the effort from another seed found a form over 0.01 J/m² lower once, by 0.08 J/m². The match matters more: Mo(001) | TiN(001) | Mo(001) had about three times the resistance and twice the adhesion with Mo[100] along TiN[110], atom for atom, as with their cube axes aligned, at 8:9 cells.", "limits": "The film has no vacancies or grain boundaries, and its atoms are at rest, so it lacks a real film's own resistivity, and its resistance needn't rise with its thickness. A real liner is often amorphous, off its formula or oxidised. A small repeat has no widely spaced misfit dislocations, and fixes the crystals' orientation and strain."}, "layers_in_r²SCAN": {"lower Cu": {"crystal": "fcc", "surface_cells": 14, "principal_strains_in_the_plane_percent": [0.9, -1.0], "strain_along_the_normal_percent": 0.0}, "Nb": {"crystal": "bcc", "surface_cells": 10, "principal_strains_in_the_plane_percent": [2.1, -1.8], "height_from_its_lowest_atom_to_its_highest_A": 7.11, "mean_and_largest_distance_of_an_atom_from_its_crystal's_site_A": [0.04, 0.08], "least_angle_between_its_closest_rows_and_those_of_the_crystal_below_deg": 9}, "upper Cu": {"crystal": "fcc", "surface_cells": 14, "principal_strains_in_the_plane_percent": [0.9, -1.0], "strain_along_the_normal_percent": 0.0, "least_angle_between_its_closest_rows_and_those_of_the_crystal_below_deg": 9, "orientation": "the lower lead's"}, "atoms_added_to_the_lower_and_the_upper_lead's_perfect_face": [0, 0]}, "resistance": {"by_method": {"r²SCAN": {"specific_resistance_fOhm_m2": 1.07, "conductance_per_fOhm_m2": 0.5079, "perfect_crystal's_ballistic_conductance_per_fOhm_m2": 1.12, "percent_of_channels_reflected": 54.5, "change_in_the_resistance_on_every_other_k_point_percent": -4.6}, "PBEsol": {"specific_resistance_fOhm_m2": 1.0, "conductance_per_fOhm_m2": 0.5268, "perfect_crystal's_ballistic_conductance_per_fOhm_m2": 1.12, "percent_of_channels_reflected": 52.8, "change_in_the_resistance_on_every_other_k_point_percent": -4.0}, "LAK": {"specific_resistance_fOhm_m2": 1.16, "conductance_per_fOhm_m2": 0.4861, "perfect_crystal's_ballistic_conductance_per_fOhm_m2": 1.12, "percent_of_channels_reflected": 56.5, "change_in_the_resistance_on_every_other_k_point_percent": -4.0}}, "range_across_methods_as_percent_of_their_mean": 14.8, "what_it_adds_to_a_via_of_10_by_10_nm_in_r²SCAN_ohm": 10.7}, "adhesion": {"Nb | upper Cu": {"work_of_adhesion_J_m2": {"r²SCAN": 3.23, "PBEsol": 3.39, "RPBE": 2.53}, "work_functions_of_the_parted_faces_in_r²SCAN_eV": {"lower half": 4.59, "upper half": 4.85}}}, "other_low_forms": [{"r²SCAN_energy_over_the_given_form_J_m2": 0.001, "r²SCAN_specific_resistance_fOhm_m2": 1.12}], "bonds_and_charges_in_r²SCAN": {"lower Cu | Nb": {"spacing_of_the_two_first_layers_A": 2.34, "their_ranges_of_heights_A": [0.39, 0.12], "pairs_of_the_two_materials": {"Cu-Nb": {"shortest_A": 2.53, "within_3.32_A": {"per_nm2": 43.9, "mean_A": 2.87}}}, "atoms_at_the_interface": {"lower Cu": {"Cu": {"atoms": 14, "mean_bader_charge_e": -0.2}}, "Nb": {"Nb": {"atoms": 10, "mean_bader_charge_e": 0.25}}}}, "Nb | upper Cu": {"spacing_of_the_two_first_layers_A": 2.34, "their_ranges_of_heights_A": [0.11, 0.38], "pairs_of_the_two_materials": {"Nb-Cu": {"shortest_A": 2.53, "within_3.32_A": {"per_nm2": 46.5, "mean_A": 2.89}}}, "atoms_at_the_interface": {"Nb": {"Nb": {"atoms": 10, "mean_bader_charge_e": 0.24}}, "upper Cu": {"Cu": {"atoms": 14, "mean_bader_charge_e": -0.2}}}}, "the leads' deeper relaxed planes": {"lower Cu": {"Cu": {"atoms": 28, "mean_bader_charge_e": 0.0}}, "upper Cu": {"Cu": {"atoms": 28, "mean_bader_charge_e": 0.0}}}, "net_bader_charge_e_per_nm2": {"lower Cu": -3.8, "Nb": 7.6, "upper Cu": -3.8}}, "structure": {"about": "The relaxed slab. Its first 28 atoms and its next 28 are perfect crystal, which the lower and the upper lead continue.", "cell_A": [[8.6998, 0.0, 0.0], [2.3074, 8.8964, 0.0], [0.0, 0.0, 42.0]], "atoms_A": [["Cu", 5.936, 5.156, 8.565], ["Cu", 5.974, 7.697, 8.565], ["Cu", 3.704, 1.343, 8.565], ["Cu", 3.742, 3.885, 8.565], ["Cu", 3.78, 6.426, 8.565], ["Cu", 1.511, 0.072, 8.565], ["Cu", 1.548, 2.614, 8.565], ["Cu", 1.586, 5.156, 8.565], ["Cu", 10.324, 7.697, 8.565], ["Cu", 8.054, 1.343, 8.565], ["Cu", 8.092, 3.885, 8.565], ["Cu", 8.13, 6.426, 8.565], ["Cu", 5.861, 0.072, 8.565], ["Cu", 5.898, 2.614, 8.565], ["Cu", 5.245, 6.444, 6.5], ["Cu", 2.976, 0.09, 6.5], ["Cu", 3.014, 2.632, 6.5], ["Cu", 3.051, 5.174, 6.5], ["Cu", 3.089, 7.715, 6.5], ["Cu", 0.82, 1.361, 6.5], ["Cu", 9.557, 3.903, 6.5], ["Cu", 9.595, 6.444, 6.5], ["Cu", 7.326, 0.09, 6.5], ["Cu", 7.363, 2.632, 6.5], ["Cu", 7.401, 5.174, 6.5], ["Cu", 7.439, 7.715, 6.5], ["Cu", 5.17, 1.361, 6.5], ["Cu", 5.207, 3.903, 6.5], ["Cu", 6.534, 2.668, 32.655], ["Cu", 6.572, 5.21, 32.655], ["Cu", 6.61, 7.752, 32.655], ["Cu", 4.34, 1.397, 32.655], ["Cu", 4.378, 3.939, 32.655], ["Cu", 4.416, 6.481, 32.655], ["Cu", 2.147, 0.126, 32.655], ["Cu", 2.184, 2.668, 32.655], ["Cu", 2.222, 5.21, 32.655], ["Cu", 2.26, 7.752, 32.655], ["Cu", 8.69, 1.397, 32.655], ["Cu", 8.728, 3.939, 32.655], ["Cu", 8.766, 6.481, 32.655], ["Cu", 6.496, 0.126, 32.655], ["Cu", 7.225, 1.379, 34.72], ["Cu", 7.263, 3.921, 34.72], ["Cu", 7.301, 6.463, 34.72], ["Cu", 5.031, 0.108, 34.72], ["Cu", 5.069, 2.65, 34.72], ["Cu", 5.107, 5.192, 34.72], ["Cu", 5.145, 7.734, 34.72], ["Cu", 2.875, 1.379, 34.72], ["Cu", 2.913, 3.921, 34.72], ["Cu", 2.951, 6.463, 34.72], ["Cu", 0.681, 0.108, 34.72], ["Cu", 0.719, 2.65, 34.72], ["Cu", 9.457, 5.192, 34.72], ["Cu", 9.495, 7.734, 34.72], ["Cu", 8.041, 1.17, 14.781], ["Cu", 8.108, 3.894, 14.852], ["Cu", 7.998, 6.359, 14.807], ["Cu", 8.163, 8.779, 14.639], ["Cu", 6.013, 2.563, 14.89], ["Cu", 5.744, 5.113, 14.895], ["Cu", 5.941, 7.614, 14.524], ["Cu", 3.863, 1.282, 14.875], ["Cu", 3.568, 3.836, 14.917], ["Cu", 3.727, 6.477, 14.637], ["Cu", 1.629, 0.051, 14.783], ["Cu", 1.457, 2.511, 14.873], ["Cu", 1.533, 5.224, 14.778], ["Cu", 10.323, 7.657, 14.744], ["Cu", 7.349, 2.579, 12.744], ["Cu", 7.335, 5.1, 12.739], ["Cu", 7.414, 7.635, 12.582], ["Cu", 5.166, 1.316, 12.709], ["Cu", 5.151, 3.82, 12.794], ["Cu", 5.193, 6.345, 12.609], ["Cu", 2.966, 0.077, 12.636], ["Cu", 2.975, 2.566, 12.783], ["Cu", 3.004, 5.1, 12.7], ["Cu", 3.065, 7.702, 12.638], ["Cu", 0.795, 1.314, 12.71], ["Cu", 9.525, 3.848, 12.743], ["Cu", 9.546, 6.399, 12.684], ["Cu", 7.309, 0.036, 12.635], ["Cu", 6.622, 3.858, 10.66], ["Cu", 6.676, 6.385, 10.597], ["Cu", 4.415, 0.065, 10.601], ["Cu", 4.433, 2.595, 10.66], ["Cu", 4.471, 5.108, 10.619], ["Cu", 4.528, 7.68, 10.601], ["Cu", 2.247, 1.34, 10.626], ["Cu", 2.277, 3.856, 10.646], ["Cu", 2.329, 6.399, 10.626], ["Cu", 0.065, 0.066, 10.602], ["Cu", 8.786, 2.601, 10.642], ["Cu", 8.824, 5.127, 10.646], ["Cu", 8.884, 7.675, 10.592], ["Cu", 6.6, 1.336, 10.623], ["Nb", 1.608, 4.088, 17.145], ["Nb", 8.113, 2.376, 17.139], ["Nb", 5.921, 0.641, 17.099], ["Nb", 6.035, 7.696, 17.054], ["Nb", 3.827, 5.834, 17.11], ["Nb", 9.273, 6.799, 17.116], ["Nb", 7.085, 5.015, 17.162], ["Nb", 4.844, 3.231, 17.175], ["Nb", 2.605, 1.456, 17.16], ["Nb", 2.736, 8.568, 17.112], ["Nb", 3.235, 3.662, 19.475], ["Nb", 1.032, 1.893, 19.466], ["Nb", 7.539, 0.143, 19.435], ["Nb", 7.644, 7.27, 19.412], ["Nb", 5.442, 5.465, 19.445], ["Nb", 2.184, 6.341, 19.429], ["Nb", 8.683, 4.579, 19.459], ["Nb", 6.475, 2.799, 19.476], ["Nb", 4.271, 1.003, 19.454], ["Nb", 4.384, 8.11, 19.421], ["Nb", 4.851, 3.212, 21.806], ["Nb", 2.646, 1.436, 21.794], ["Nb", 2.761, 8.58, 21.761], ["Nb", 9.261, 6.819, 21.745], ["Nb", 7.052, 5.022, 21.765], ["Nb", 3.812, 5.898, 21.755], ["Nb", 1.61, 4.134, 21.785], ["Nb", 8.109, 2.369, 21.802], ["Nb", 5.914, 0.583, 21.776], ["Nb", 6.021, 7.684, 21.747], ["Nb", 6.452, 2.813, 24.161], ["Nb", 4.26, 0.944, 24.137], ["Nb", 4.378, 8.09, 24.089], ["Nb", 2.186, 6.377, 24.074], ["Nb", 8.668, 4.645, 24.096], ["Nb", 5.416, 5.468, 24.053], ["Nb", 3.217, 3.681, 24.094], ["Nb", 1.051, 1.911, 24.116], ["Nb", 7.584, 0.129, 24.072], ["Nb", 7.665, 7.246, 24.047], ["Cu", 4.379, 6.488, 26.361], ["Cu", 2.153, 0.31, 26.468], ["Cu", 2.221, 2.716, 26.471], ["Cu", 2.269, 5.153, 26.422], ["Cu", 2.331, 7.869, 26.364], ["Cu", 8.594, 1.414, 26.458], ["Cu", 8.791, 3.874, 26.543], ["Cu", 8.924, 6.539, 26.307], ["Cu", 6.341, 0.177, 26.369], ["Cu", 6.58, 2.718, 26.689], ["Cu", 6.767, 5.248, 26.31], ["Cu", 6.479, 7.813, 26.331], ["Cu", 4.358, 1.572, 26.618], ["Cu", 4.532, 4.002, 26.389], ["Cu", 5.174, 5.268, 28.466], ["Cu", 5.157, 7.786, 28.483], ["Cu", 2.894, 1.438, 28.6], ["Cu", 2.97, 3.974, 28.525], ["Cu", 2.98, 6.516, 28.476], ["Cu", 0.705, 0.154, 28.529], ["Cu", 0.75, 2.67, 28.573], ["Cu", 9.502, 5.26, 28.505], ["Cu", 9.53, 7.793, 28.452], ["Cu", 7.239, 1.388, 28.594], ["Cu", 7.319, 4.019, 28.592], ["Cu", 7.354, 6.543, 28.421], ["Cu", 5.036, 0.147, 28.53], ["Cu", 5.104, 2.738, 28.64], ["Cu", 5.837, 3.984, 30.62], ["Cu", 5.887, 6.506, 30.558], ["Cu", 3.599, 0.133, 30.604], ["Cu", 3.627, 2.695, 30.628], ["Cu", 3.688, 5.238, 30.572], ["Cu", 3.721, 7.762, 30.583], ["Cu", 1.435, 1.406, 30.621], ["Cu", 1.483, 3.967, 30.589], ["Cu", 10.231, 6.505, 30.574], ["Cu", 7.953, 0.128, 30.603], ["Cu", 7.982, 2.689, 30.614], ["Cu", 8.039, 5.254, 30.594], ["Cu", 8.075, 7.766, 30.567], ["Cu", 5.786, 1.406, 30.623]]}, "run_times": ["r²SCAN relaxation of a bulk crystal, in our DFT code, 2 runs (1 atoms): 5 to 6 s each on 8 vCPUs (AMD EPYC).", "r²SCAN relaxation of the bulk crystals on their common plane lattice, in our DFT code (1 atoms): 40 s on 16 vCPUs (AMD EPYC 9R45).", "search for the stack's forms with the learned potentials PET-MAD-XS and PET-MAD, 2 runs (180 atoms): 1,038 to 1,185 s each on 16 vCPUs (AMD EPYC).", "r²SCAN relaxation of the stack, in our DFT code, 6 runs (177 to 180 atoms): 41 to 71 s each on one H100.", "r²SCAN single point of a strained bulk crystal, in our DFT code (1 atoms): 41 s on 16 vCPUs (AMD EPYC).", "r²SCAN single point, in our DFT code, 3 runs (110 to 180 atoms): 2,568 to 5,916 s each on 32 vCPUs (Intel Xeon).", "r²SCAN relaxation of one of the parted halves, in our DFT code (110 atoms): 26 s on one H100.", "PBEsol relaxation of a bulk crystal, in our DFT code (1 atoms): 5 s on 8 vCPUs (AMD EPYC).", "PBEsol single point, in our DFT code (110 atoms): 34 s on one H100.", "RPBE relaxation of a bulk crystal, in our DFT code (1 atoms): 5 s on 8 vCPUs (AMD EPYC).", "RPBE single point, in our DFT code, 2 runs (110 to 180 atoms): 37 to 56 s each on one H100.", "r²SCAN relaxation of one of the parted halves, in our DFT code (70 atoms): 127 s on 16 vCPUs (Intel Xeon).", "r²SCAN single point, in our DFT code (70 atoms): 800 s on 16 vCPUs (AMD EPYC).", "PBEsol single point, in our DFT code (70 atoms): 398 s on 16 vCPUs (AMD EPYC).", "RPBE single point, in our DFT code (70 atoms): 600 s on 16 vCPUs (Intel Xeon).", "PBEsol single point, in our DFT code (180 atoms): 1,472 s on 32 vCPUs (Intel Xeon).", "RPBE single point, in our DFT code, in which at least one calculation stopped for want of memory: 1,606 s on 32 vCPUs (Intel Xeon).", "r²SCAN transmission in our DFT code, 2 runs (320 atoms): 157 to 168 s each on one H100.", "PBEsol transmission in our DFT code (320 atoms): 132 s on one H100.", "LAK transmission in our DFT code (320 atoms): 215 s on one H100."]}